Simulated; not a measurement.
{"formula": "SrGa", "space_group": "Pnma", "property": "electric field gradients and quadrupole couplings", "method": {"name": "r²SCAN", "program": "dft", "known_error": "In our tests on 74 crystals, 83 quadrupole couplings of various elements lay typically 10% from the measured ones, and within 25% four times in five, though small ones can be far off."}, "notes": ["The gradients are for atoms at rest. Vzz is the tensor's principal value of largest size. A coupling is the size of eQVzz/h, for the isotope's tabulated quadrupole moment Q (Stone, IAEA, INDC(NDS)-0833, 2021)."], "caution": "Some of these results are doubtful; see the notes after them.", "values": {"sites": {"Sr": {"Vzz_1e21_V_per_m2": 4.8, "asymmetry": 0.87, "isotope": "87Sr", "quadrupole_coupling_size_MHz": 35.4, "highest_NQR_line_MHz": 5.52}, "Ga": {"Vzz_1e21_V_per_m2": -3.41, "asymmetry": 0.99, "isotope": "69Ga", "quadrupole_coupling_size_MHz": 14.1, "highest_NQR_line_MHz": 8.12}}}, "structure": {"cell": {"a": 8.825, "b": 4.43, "c": 6.412}, "sites": [["Sr", "4c", 0.1795, 0.25, 0.1242], ["Ga", "4c", 0.0219, 0.25, 0.6018]], "relaxed_in": "r²SCAN", "starting_structure": "a calculated one from the Alexandria database"}, "ground_state": {"method": "r²SCAN", "program": "dft", "energy_above_hull_meV_per_atom": 27, "magnetic_order": "none"}, "notes_on_the_results": {"notes": ["By Löwdin's projections, Ga's p orbital along the axis of Vzz holds 0.76 electrons, and the two across it 0.83 each on average. These counts move charge from anions to cations, so they compare only between sites with like neighbours, and to about 0.03 electron. In our tests an imbalance of under 0.2 electron followed the gradient poorly.", "At Sr, a coarser mesh of k-points may change the gradient by up to a quarter, or by 0.04 × 10²¹ V/m² where it is small.", "Where the asymmetry is near 1, Vzz's sign and axis say little."]}, "run_times": {"this_property": ["r²SCAN single point with electric field gradients, 2 runs (8 atoms): 12 s (700 k-points) and 19 s (1,568 k-points) on 16 vCPUs.", "r²SCAN single point (8 atoms, 336 k-points): 44 s on 4 vCPUs (Intel Xeon).", "Together these used 11 vCPU-minutes."]}}